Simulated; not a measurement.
{"formula": "VMn5Ru6", "space_group": "Cmmm", "property": "relaxed structure and formation energy", "method": {"name": "r²SCAN", "program": "dft", "known_error": "On magnetic metals in our tests, it missed measured formation enthalpies by 0.08 eV per atom and volumes by 2% on average. Its competing phases and elements may have used any of our builds. Put on one zero, their energies agreed within 0.13 meV per atom in nine of ten, but about one magnetic run in fifty ended in another state."}, "notes": ["A learned potential took the relaxation's first steps, and DFT finished it. No distortion of lower symmetry was looked for, except any that an order of spins or orbitals brings, so the crystal may be unstable against one.", "The hull is built from a list of measured and predicted phases of these elements, in the same method. Most of those were relaxed by a learned potential and then loosely by DFT, which in a few left the potential's cell as it was.", "In our tests the cohesive energies of 22 transition metals missed by 0.4 eV per atom on average, and a compound carries its elements' errors in proportion.", "The states at the Fermi level are averaged over about 0.1 eV.", "A label such as Mn1 counts that element's sites, in the structure's order.", "The formation energy is relative to bcc V, antiferromagnetic δ-Mn (lower in r²SCAN than its usual form) and hcp Ru.", "Our list of phases has no other structure of this formula, so none was compared.", "r²SCAN can give a metal moments that are too large, or that the real one lacks, and can choose the wrong order.", "r²SCAN's large moments on Mn made several metals' volumes over 5% too large in our tests."], "structure": {"cell": {"a": 4.235, "b": 12.696, "c": 5.998}, "sites": [["V", "2a", 0, 0, 0], ["Mn", "2d", 0, 0, 0.5], ["Mn", "4i", 0, 0.3318, 0], ["Mn", "4j", 0, 0.3339, 0.5], ["Ru", "4l", 0, 0.5, 0.245], ["Ru", "8n", 0, 0.1649, 0.248]], "relaxed_in": "r²SCAN", "before_relaxation": {"source": "a calculated one from the Alexandria database", "space_group": "Cmmm", "cell": {"a": 4.248, "b": 12.733, "c": 6.003}, "sites": [["V", "2a", 0, 0, 0], ["Mn", "2d", 0, 0, 0.5], ["Mn", "4i", 0, 0.3324, 0], ["Mn", "4j", 0, 0.3342, 0.5], ["Ru", "4l", 0, 0.5, 0.2481], ["Ru", "8n", 0, 0.1659, 0.2496]]}}, "values": {"formation_energy_eV_per_atom": -0.18, "energy_above_hull_meV_per_atom": 0, "cohesive_energy_eV_per_atom": 5.06, "band_gap_eV": 0.0, "states_at_fermi_level_per_eV_per_atom": 0.54, "unenhanced_sommerfeld_coefficient_mJ_per_K2_per_mol_of_atoms": 1.26, "density_g_per_cm3": 9.6, "volume_Å3_per_atom": 13.44, "magnetic_order": "ferromagnetic", "kind_of_order_is_decided_in_this_method": true, "net_moment_μB_per_formula_unit": 16.75, "dimensions_of_bonding": 3, "is_polar": false, "nearest_neighbours_Å": {"V–Ru": 2.57, "Mn–Ru": 2.58}, "neighbours": {"V": "8 Ru (4 at 2.57 and 4 at 2.58 Å) and 6 Mn (2 at 3.00 and 4 at 3.01 Å)", "Mn1": "8 Ru (4 at 2.58 and 4 at 2.61 Å), 4 Mn at 2.99 Å and 2 V at 3.00 Å", "Mn2": "8 Ru at 2.59 Å, 4 Mn (2 at 2.97 and 2 at 3.00 Å) and 2 V at 3.01 Å", "Mn3": "8 Ru (4 at 2.60, 2 at 2.61 and 2 at 2.62 Å) and 6 Mn (2 at 2.99 and 4 at 3.00 Å)", "Ru1": "2 V at 2.58 Å, 6 Mn (2 at 2.59 and 4 at 2.61 Å) and 6 Ru (1 at 2.94, 4 at 2.98 and 1 at 3.06 Å)", "Ru2": "1 V at 2.57 Å, 7 Mn at 2.58 to 2.62 Å and 6 Ru (3 at 2.98 and 3 at 3.02 Å)"}, "lowest_mixture_of_other_formulas": [{"formula": "MnRu", "space_group": "Pm-3m", "share_of_atoms": 0.667, "formation_energy_eV_per_atom": -0.122, "structure_is_by_analogy": true}, {"formula": "VMnRu2", "space_group": "Fm-3m", "share_of_atoms": 0.333, "formation_energy_eV_per_atom": -0.286, "structure_is_from": "the Materials Project"}], "energy_above_that_mixture_meV_per_atom": -3}, "run_times": {"relaxation_and_ground_state": ["The learned potential PET-OMat, first guess at the structure, which DFT may not use (12 atoms): 9 s on 4 vCPUs (Intel Xeon).", "r²SCAN single point, 8 runs (12 atoms, spin-polarised): from 22 s to 48 s (both of those: 192 k-points, light settings) on 4 vCPUs (Intel Xeon), summing to 4.0 min.", "r²SCAN single point, 24 runs (spin-polarised): from 8 s (24 atoms, 96 k-points, light settings) to 54 s (24 atoms, 270 k-points) on 16 vCPUs, summing to 11 min.", "r²SCAN relaxation, 3 runs (spin-polarised): from 34 s (12 atoms, 270 k-points, 5 steps) to 69 s (24 atoms, 150 k-points, 6 steps) on 16 vCPUs, summing to 2.5 min.", "r²SCAN single point with band energies (12 atoms, 540 k-points, bands at 220 k-points, spin-polarised): 40 s on 16 vCPUs (Intel Xeon).", "Together these used 4.0 vCPU-hours."]}}